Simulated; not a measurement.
{"material": "amorphous SiO₂/largely crystalline HfO₂ with an oxide layer of 50% Dy and 50% Ga", "family": "dipole layers between amorphous silica and largely crystalline hafnia", "design": {"dopant": "Ga", "codopant": "Dy", "share": 50}, "added_cations_1e14_per_cm2": {"Dy": 3.63, "Ga": 3.63}, "method": "Learned potentials made this structure. NEP89 quenched the two films, and PET-MAD relaxed them, and then, with every mass set to 25 u, melted the middle of the stack at 5000 K, held it at 3200 K for 4.5 ps, cooled it to 1400 K in 9 ps and then to 100 K, and relaxed it. r²SCAN in our DFT code at 500 eV (PAW, Γ point, dipole correction) then relaxed it for up to 12 steps, towards 0.12 eV/Å. Atoms tagged 0 stayed where the potentials put them, and those tagged 2 moved as one body. The undoped stacks' and crystalline oxides' values were calculated beforehand in our DFT code, with the same PAW files. A threshold shift is the vacuum step of a blank, which is the same stack with a layer of HfO₂, less this stack's. The learned potential is poor for open 4f shells, so it melted Y in place of Dy, and only the DFT relaxation tells the two apart. There Dy is trivalent, with its 4f electrons held in the core, so their levels are left out of the gap.", "check_against_measurements": "This method missed its check: for six elements, differences between mean shifts were 0.32 V off, where 0.25 was allowed and predicting no change gives 0.44. That supports a large change's direction, and not its size. The other quantities are unchecked. Measured with Dy alone, in other stacks: about −0.25 V from a 1 nm cap, of which an unknown share reached the interface (Van Elshocht et al., Journal of Vacuum Science and Technology B 27, 209, 2009). No measured shift was compared for Ga.", "limits": "There is no silicon channel, gate metal or fixed charge, and the layer was put at the interface by hand. The potentials have no explicit long-range electrostatics. PET-MAD's energies favour large dipoles more than r²SCAN's do, so it probably exaggerates differences between layers. The slab's free faces can set its gap. The melt's height is fixed by an assumed volume for each oxide, which the added thickness mostly repeats.", "note": "This is one small glass. Its step scatters from glass to glass by 0.6 to 1.2 V, depending on the layer, so only the mean of many is a prediction. A state's shares are as our DFT code divides it among the atoms, and another division would give other shares.", "caution": "Some of these results are doubtful; see the notes after them.", "zero_of_the_shifts": "The blank only adds HfO₂ to HfO₂, which should shift nothing, yet its vacuum step lies 0.26 ± 0.05 V from that of the stack with no layer, for an unknown cause. So the zero of these shifts is unsure by about that much, and those from the blank were mostly more negative than the measured ones. This layer's mean shift is negative from the blank and positive from the stack with no layer, so the calculation doesn't show which way it moves a threshold.", "threshold_shift_of_all_cells_V": {"mean": -0.204, "standard_error": 0.069, "cells": 127, "mean_from_the_stack_with_no_layer": 0.061}, "r2SCAN": {"vacuum_step_hafnia_less_silica_eV": -2.19, "slab_gap_eV": 3.95, "highest_filled_state_shares": {"O": 0.96, "Si": 0.03, "Hf": 0.0, "Ga": 0.01, "Dy": 0.0}, "lowest_empty_state_shares": {"O": 0.39, "Si": 0.0, "Hf": 0.6, "Ga": 0.0, "Dy": 0.0}, "threshold_shift_V": 0.824, "largest_force_left_eV_per_angstrom": 0.064, "dopants": {"Dy": {"effective_coordination_number": 5.36, "oxygen_bond_angstrom": 2.268, "share_of_its_oxygens_on_Si": 0.56, "share_of_its_oxygens_on_Hf": 0.56}, "Ga": {"effective_coordination_number": 4.03, "oxygen_bond_angstrom": 1.859, "share_of_its_oxygens_on_Si": 0.5, "share_of_its_oxygens_on_Hf": 0.44}}, "Si_O_Si_bridges": 40, "oxygens_on_one_Si": 17, "O_O_bonds": 0}, "structure_from_the_learned_potentials": {"cell_angstrom": [10.5, 10.5, 29.0], "elements": "O O O O O Si Si O Si Si Si Si O O O O O O Si O O O Si O Si Si O Si Si O O O O O O Si O O O O Si O O O O Si Si Si O O O Si Si Si O O O O O O O Si O O O Si O O Si Si O O Hf O O O Hf Hf O O O O Hf O O Hf O O Hf O Hf O O O Hf O O O O O Hf Hf O O O O O O O Hf O O O O O O O Hf Hf Hf Hf O O O O O Hf O O Hf Hf O O Hf Hf O O Hf Hf O Hf Hf O O O O O Ga O Dy Ga Ga O Dy O Dy O O O Dy Ga O O O", "tags": "00011101110100101100001110110011101000110001010010101100001001111000111112211211212111211122221112222112222221121112112221112222221211211211122111111111111111111111", "positions_angstrom": [[0.65, 7.372, 8.808], [7.923, 1.244, 9.037], [8.606, 9.774, 6.024], [7.982, 3.156, 14.244], [3.305, 0.574, 11.108], [7.741, 6.835, 10.228], [7.054, 9.508, 6.466], [6.426, 7.027, 11.276], [8.117, 2.853, 9.415], [10.027, 5.972, 14.212], [3.577, 5.791, 7.399], [6.025, 9.772, 14.044], [9.646, 9.429, 8.332], [1.666, 3.479, 5.472], [8.733, 8.129, 10.301], [0.365, 2.667, 7.57], [1.674, 1.882, 14.156], [1.468, 5.05, 10.989], [6.63, 6.561, 7.202], [2.725, 1.775, 7.093], [2.504, 6.864, 6.8], [7.392, 6.573, 8.646], [4.874, 0.806, 11.478], [0.979, 1.37, 11.599], [7.981, 4.434, 13.344], [6.426, 0.661, 8.774], [5.652, 0.427, 10.137], [0.854, 0.901, 13.14], [10.016, 9.482, 6.763], [9.395, 3.806, 5.699], [9.43, 3.063, 10.322], [5.689, 5.544, 15.451], [4.964, 10.202, 15.199], [0.58, 0.2, 6.58], [6.638, 4.494, 12.417], [1.262, 1.297, 7.583], [8.175, 3.65, 8.012], [7.003, 2.709, 5.773], [6.679, 3.351, 10.093], [4.321, 4.568, 10.868], [0.353, 3.848, 6.423], [1.536, 0.612, 9.012], [5.041, 6.431, 7.49], [5.113, 2.341, 11.938], [3.737, 4.37, 6.653], [5.21, 7.34, 12.377], [5.783, 1.675, 6.082], [3.136, 2.977, 6.088], [9.83, 0.74, 13.651], [4.432, 2.27, 5.355], [3.342, 1.121, 20.013], [7.929, 3.869, 6.426], [2.794, 4.494, 10.174], [2.068, 1.368, 10.388], [6.676, 9.743, 8.039], [6.801, 7.912, 6.297], [5.627, 1.62, 7.716], [6.175, 0.134, 5.64], [4.017, 8.155, 11.713], [0.434, 5.36, 7.04], [0.163, 8.031, 6.347], [10.164, 8.501, 9.565], [0.608, 9.019, 10.756], [0.137, 7.095, 13.158], [7.562, 10.117, 14.386], [0.928, 6.899, 7.253], [2.892, 5.455, 8.83], [7.207, 5.324, 6.315], [5.682, 3.728, 11.312], [4.179, 5.879, 14.964], [2.51, 2.885, 9.952], [3.237, 4.574, 15.073], [6.883, 2.57, 18.312], [1.592, 0.058, 21.632], [10.337, 8.164, 23.642], [6.876, 4.06, 19.734], [10.299, 2.453, 18.279], [3.34, 1.475, 22.116], [5.05, 3.579, 18.102], [10.304, 1.139, 19.976], [6.841, 0.105, 23.587], [10.216, 9.185, 19.074], [10.338, 6.723, 22.119], [6.585, 2.056, 16.318], [1.81, 9.001, 17.502], [8.677, 5.222, 19.504], [5.088, 7.838, 21.828], [1.578, 1.078, 18.149], [1.616, 10.126, 19.453], [8.739, 6.756, 18.116], [5.089, 9.311, 23.217], [8.6, 5.31, 21.633], [3.339, 0.106, 23.588], [8.586, 7.836, 21.831], [3.326, 2.479, 18.421], [3.526, 9.109, 19.28], [0.101, 2.092, 16.25], [6.835, 8.164, 23.645], [5.089, 2.589, 21.825], [6.84, 5.354, 23.588], [5.089, 4.061, 23.216], [1.516, 5.179, 19.502], [6.842, 1.208, 19.96], [10.342, 5.355, 23.592], [3.339, 5.356, 23.59], [3.34, 8.166, 23.643], [8.6, 0.058, 21.633], [1.591, 5.308, 21.633], [10.341, 0.104, 23.59], [10.356, 7.842, 17.334], [10.135, 9.614, 16.135], [8.589, 2.587, 21.83], [3.223, 6.483, 19.837], [10.39, 6.396, 20.082], [0.399, 4.82, 14.958], [1.588, 7.836, 21.832], [6.906, 6.514, 19.982], [3.22, 7.47, 17.882], [3.338, 6.726, 22.118], [6.837, 6.725, 22.119], [1.589, 9.311, 23.218], [4.961, 0.966, 18.033], [6.868, 9.218, 19.138], [5.158, 6.699, 18.161], [5.094, 0.062, 21.632], [10.341, 2.914, 23.64], [8.59, 9.31, 23.218], [6.837, 2.915, 23.641], [1.592, 2.586, 21.828], [1.592, 4.06, 23.217], [8.613, 10.368, 19.526], [3.341, 2.914, 23.642], [7.134, 8.09, 16.48], [5.099, 5.136, 19.513], [6.838, 1.477, 22.117], [10.4, 3.919, 19.681], [3.255, 1.947, 16.306], [8.592, 4.06, 23.217], [5.133, 10.278, 19.586], [8.606, 3.665, 17.952], [1.687, 3.464, 15.536], [10.34, 1.473, 22.116], [5.09, 5.311, 21.631], [3.24, 3.978, 19.776], [8.193, 5.912, 14.23], [5.461, 10.406, 12.668], [8.662, 5.612, 10.624], [10.125, 4.612, 11.025], [9.946, 7.125, 15.489], [1.532, 0.24, 16.009], [6.863, 6.861, 15.245], [6.921, 7.513, 18.248], [1.402, 6.498, 17.866], [8.538, 1.502, 15.371], [3.539, 7.068, 15.913], [1.89, 8.103, 12.113], [9.565, 4.69, 12.848], [8.6, 1.117, 17.97], [1.374, 9.838, 13.55], [9.595, 9.026, 14.124], [4.98, 1.257, 16.127], [4.364, 6.277, 13.346], [6.065, 8.106, 13.698], [1.647, 3.665, 17.715]]}, "structure_after_r2SCAN": {"cell_angstrom": [10.5, 10.5, 29.0], "elements": "O O O O O Si Si O Si Si Si Si O O O O O O Si O O O Si O Si Si O Si Si O O O O O O Si O O O O Si O O O O Si Si Si O O O Si Si Si O O O O O O O Si O O O Si O O Si Si O O Hf O O O Hf Hf O O O O Hf O O Hf O O Hf O Hf O O O Hf O O O O O Hf Hf O O O O O O O Hf O O O O O O O Hf Hf Hf Hf O O O O O Hf O O Hf Hf O O Hf Hf O O Hf Hf O Hf Hf O O O O O Ga O Dy Ga Ga O Dy O Dy O O O Dy Ga O O O", "tags": "00011101110100101100001110110011101000110001010010101100001001111000111112211211212111211122221112222112222221121112112221112222221211211211122111111111111111111111", "positions_angstrom": [[0.65, 7.372, 8.808], [7.923, 1.244, 9.037], [8.606, 9.774, 6.024], [8.04, 2.902, 14.007], [3.293, 0.579, 11.098], [7.777, 6.797, 10.195], [7.054, 9.508, 6.466], [6.43, 6.911, 11.164], [8.137, 2.835, 9.392], [10.062, 5.745, 14.021], [3.577, 5.791, 7.399], [6.034, 9.55, 13.9], [9.646, 9.429, 8.332], [1.666, 3.479, 5.472], [8.726, 8.118, 10.302], [0.365, 2.667, 7.57], [1.713, 1.624, 13.932], [1.526, 5.082, 10.981], [6.63, 6.561, 7.202], [2.725, 1.775, 7.093], [2.504, 6.864, 6.8], [7.392, 6.573, 8.646], [4.863, 0.758, 11.455], [0.911, 1.297, 11.464], [8.017, 4.242, 13.212], [6.426, 0.661, 8.774], [5.637, 0.398, 10.115], [0.864, 0.654, 12.931], [10.016, 9.482, 6.763], [9.395, 3.806, 5.699], [9.471, 3.044, 10.259], [5.686, 5.299, 15.128], [4.986, 9.905, 15.087], [0.58, 0.2, 6.58], [6.656, 4.418, 12.344], [1.262, 1.297, 7.583], [8.175, 3.65, 8.012], [7.003, 2.709, 5.773], [6.689, 3.292, 10.056], [4.355, 4.504, 10.8], [0.353, 3.848, 6.423], [1.536, 0.612, 9.012], [5.041, 6.431, 7.49], [5.127, 2.284, 11.931], [3.737, 4.37, 6.653], [5.175, 7.211, 12.18], [5.783, 1.675, 6.082], [3.136, 2.977, 6.088], [9.849, 0.476, 13.447], [4.432, 2.27, 5.355], [3.377, 0.829, 19.689], [7.929, 3.869, 6.426], [2.826, 4.474, 10.148], [2.076, 1.362, 10.351], [6.676, 9.743, 8.039], [6.801, 7.912, 6.297], [5.627, 1.62, 7.716], [6.175, 0.134, 5.64], [4.012, 8.06, 11.52], [0.434, 5.36, 7.04], [0.163, 8.031, 6.347], [10.149, 8.498, 9.558], [0.589, 8.988, 10.758], [0.144, 6.871, 12.95], [7.586, 9.865, 14.183], [0.928, 6.899, 7.253], [2.892, 5.455, 8.83], [7.207, 5.324, 6.315], [5.692, 3.652, 11.264], [4.175, 5.633, 14.658], [2.493, 2.884, 9.932], [3.261, 4.313, 14.73], [6.909, 2.311, 17.99], [1.628, -0.246, 21.293], [10.373, 7.859, 23.303], [6.906, 3.787, 19.407], [10.33, 2.19, 17.973], [3.376, 1.171, 21.776], [5.072, 3.335, 17.776], [10.32, 0.878, 19.651], [6.877, -0.199, 23.248], [10.255, 8.932, 18.788], [10.374, 6.419, 21.779], [6.605, 1.828, 16.007], [1.847, 8.748, 17.212], [8.712, 4.939, 19.16], [5.124, 7.534, 21.489], [1.611, 0.82, 17.85], [1.674, 9.856, 19.125], [8.765, 6.494, 17.808], [5.125, 9.007, 22.878], [8.636, 5.005, 21.294], [3.375, -0.198, 23.249], [8.622, 7.531, 21.492], [3.36, 2.218, 18.124], [3.597, 8.846, 18.941], [0.139, 1.836, 15.966], [6.871, 7.86, 23.306], [5.125, 2.285, 21.486], [6.876, 5.05, 23.248], [5.125, 3.757, 22.876], [1.553, 4.901, 19.163], [6.885, 0.937, 19.636], [10.378, 5.05, 23.253], [3.375, 5.052, 23.251], [3.376, 7.861, 23.304], [8.636, -0.246, 21.294], [1.627, 5.004, 21.294], [10.377, -0.201, 23.251], [10.41, 7.598, 17.077], [10.157, 9.377, 15.887], [8.626, 2.282, 21.491], [3.261, 6.204, 19.51], [10.43, 6.124, 19.736], [0.452, 4.619, 14.789], [1.624, 7.532, 21.492], [6.932, 6.233, 19.652], [3.255, 7.213, 17.572], [3.374, 6.422, 21.778], [6.873, 6.421, 21.779], [1.626, 9.007, 22.878], [5.017, 0.751, 17.746], [6.914, 8.95, 18.837], [5.187, 6.427, 17.836], [5.13, -0.242, 21.293], [10.377, 2.61, 23.3], [8.626, 9.006, 22.878], [6.874, 2.611, 23.302], [1.628, 2.282, 21.489], [1.628, 3.756, 22.878], [8.649, 10.108, 19.192], [3.378, 2.61, 23.303], [7.129, 7.863, 16.221], [5.125, 4.862, 19.176], [6.874, 1.172, 21.778], [10.431, 3.651, 19.366], [3.284, 1.72, 16.029], [8.629, 3.756, 22.878], [5.188, 10.011, 19.256], [8.639, 3.408, 17.628], [1.723, 3.22, 15.264], [10.377, 1.169, 21.776], [5.126, 5.007, 21.292], [3.282, 3.7, 19.481], [8.233, 5.695, 14.097], [5.434, 10.3, 12.604], [8.736, 5.604, 10.588], [10.186, 4.579, 10.934], [10.003, 6.914, 15.263], [1.545, -0.011, 15.705], [6.837, 6.642, 14.989], [6.953, 7.242, 17.956], [1.452, 6.235, 17.555], [8.573, 1.225, 15.131], [3.539, 6.813, 15.61], [1.888, 7.808, 11.889], [9.612, 4.501, 12.732], [8.621, 0.865, 17.64], [1.399, 9.599, 13.353], [9.62, 8.778, 13.864], [4.997, 1.046, 15.844], [4.306, 6.109, 13.071], [6.019, 7.91, 13.522], [1.686, 3.413, 17.435]]}, "notes_on_the_results": {"known_limit": "Where our DFT code holds a lanthanide's 4f shell in the core, it uses pslibrary's PAW files with an added f projector. That projector was set by agreement with VASP, so a repeat in VASP isn't wholly independent. "}, "run_times": ["melt and quench of 2 cells with the learned potential PET-MAD, 64 runs (164 atoms): 2,379 to 7,115 s each on 4 vCPUs (AMD EPYC, Intel Xeon).", "r²SCAN relaxation in our DFT code, 128 runs (164 atoms): 133 to 1,207 s each on 16 vCPUs (AMD EPYC, Intel Xeon).", "HSE06 single point in our DFT code, 4 runs (164 atoms): 446 to 975 s each on 16 vCPUs (AMD EPYC, Intel Xeon)."]}